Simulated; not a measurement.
{"formula": "NbPd6Sn", "space_group": "P4/mmm", "property": "plasma frequency and Fermi velocity", "method": {"name": "r²SCAN", "program": "The DFT code and BoltzTraP2 26.3.1", "known_error": "In our tests on 28 metals, its plasma frequencies missed the measured ones by 13% in the median and were mostly too high, most of all in the magnets Fe and FeSn, at 1.7 and 2.6 times the measured."}, "notes": ["BoltzTraP2 interpolated the bands from 400 irreducible k-points. The sums over the Fermi surface are at 300 K, without spin–orbit coupling. The plasma frequency is Drude's, unscreened. All electrons are taken to have one mean free path λ, which isn't calculated. Correlations that make electrons heavier are left out."], "values": {"plasma_frequency_eV": 3.19, "rms_fermi_velocity_1e5_m_per_s": 3.44, "resistivity_times_mean_free_path_1e-16_ohm_m2": 19.1, "lowest_plasma_frequency_eV": 3.12, "highest_plasma_frequency_eV": 3.31, "resistivity_times_mean_free_path_along_best_axis_1e-16_ohm_m2": 18.1, "resistivity_times_mean_free_path_along_worst_axis_1e-16_ohm_m2": 19.7}, "structure": {"cell": {"a": 3.965, "c": 7.97}, "sites": [["Nb", "1a", 0, 0, 0], ["Pd", "1c", 0.5, 0.5, 0], ["Pd", "1d", 0.5, 0.5, 0.5], ["Pd", "4i", 0, 0.5, 0.2392], ["Sn", "1b", 0, 0, 0.5]], "relaxed_in": "r²SCAN", "starting_structure": "a calculated one from the Alexandria database"}, "ground_state": {"method": "r²SCAN", "program": "dft", "energy_above_hull_meV_per_atom": 21, "magnetic_order": "none"}, "notes_on_the_results": {"notes": ["The plasma frequency is 3.12 eV in the ab plane and 3.31 along c, with a root mean square of 3.19. On their own k-mesh, these sums have 0.51 states per eV and atom at the Fermi level.", "The resistivity times λ is 19.7 × 10⁻¹⁶ Ω m² in the ab plane and 18.1 along c, with a harmonic mean of 19.1."]}, "run_times": {"this_property": ["r²SCAN single point with band energies, 2 runs (8 atoms, 384 k-points): 14 s (bands at 72 k-points) and 21 s (bands at 165 k-points) on 4 vCPUs (AMD EPYC).", "r²SCAN single point with band energies, 3 runs (8 atoms, 384 k-points): from 8 s (bands at 400 k-points) to 14 s (bands at 320 k-points) on 16 vCPUs (AMD EPYC), summing to 34 s.", "BoltzTraP2, band interpolation and Boltzmann transport, 3 runs (8 atoms, 4 bands): from 4 s (72 irreducible k-points) to 6 s (400 irreducible k-points) on 4 vCPUs (AMD EPYC), summing to 14 s.", "Together these used 12 vCPU-minutes."]}}